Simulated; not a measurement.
{"formula": "K2LaCeS4", "space_group": "P2/m", "property": "relaxed structure and formation energy", "method": {"name": "r²SCAN+rVV10", "program": "dft", "known_error": "On compounds with a large volume per atom in our tests, it missed measured formation enthalpies by 0.06 eV per atom and volumes by 1.7% on average. Its competing phases and elements may have used any of our builds. Put on one zero, their energies agreed within 0.13 meV per atom in nine of ten, but about one magnetic run in fifty ended in another state."}, "notes": ["A learned potential took the relaxation's first steps, and DFT finished it. No distortion of lower symmetry was looked for, except any that an order of spins or orbitals brings, so the crystal may be unstable against one.", "The hull is built from a list of measured and predicted phases of these elements, in the same method. Most of those were relaxed by a learned potential and then loosely by DFT, which in a few left the potential's cell as it was.", "A label such as K1 counts that element's sites, in the structure's order.", "The formation energy is relative to bcc K, double hcp La, fcc Ce and orthorhombic S₈.", "Our list of phases has no other structure of this formula, so none was compared.", "r²SCAN leaves the 4f electron of trivalent Ce at the Fermi level, which can make an insulator a metal. A partly filled 4f shell has several states in r²SCAN, and a calculation can end in one that is up to 0.1 eV per atom above the lowest.", "r²SCAN+rVV10 can choose the wrong magnetic order, or give one to a crystal that really has none.", "The moment on Ce is the spin alone, without the orbital moment, which opposes the spin and is usually larger."], "caution": "Some of these results are doubtful; see the notes after them.", "values": {"formation_energy_eV_per_atom": -2.174, "energy_above_hull_meV_per_atom": 0, "cohesive_energy_eV_per_atom": 5.01, "band_gap_eV": 0.86, "gap_is_direct": true, "least_direct_gap_eV": 0.86, "density_g_per_cm3": 3.56, "volume_Å3_per_atom": 28.31, "magnetic_order": "ferromagnetic", "kind_of_order_is_decided_in_this_method": false, "net_moment_μB_per_formula_unit": 1.0, "dimensions_of_bonding": 3, "is_polar": false, "nearest_neighbours_Å": {"Ce–S": 2.88, "La–S": 2.9, "K–S": 3.21}, "neighbours": {"K1": "6 S (4 at 3.23 and 2 at 3.24 Å) [KS₆ octahedron, angles 82 to 98°]", "K2": "6 S (2 at 3.21 and 4 at 3.22 Å) [KS₆ octahedron, angles 82 to 98°]", "La": "6 S at 2.90 Å [LaS₆ octahedron, angles 85 to 95°]", "Ce": "6 S at 2.88 Å [CeS₆ octahedron, angles 85 to 95°]", "S1": "1 Ce at 2.88 Å, 2 La at 2.90 Å and 3 K (2 at 3.22 and 1 at 3.24 Å)", "S2": "2 Ce at 2.88 Å, 1 La at 2.90 Å and 3 K (1 at 3.21 and 2 at 3.23 Å)"}, "lowest_mixture_of_other_formulas": [{"formula": "KCeS2", "space_group": "R-3m", "share_of_atoms": 0.5, "formation_energy_eV_per_atom": -2.144, "structure_is_from": "the Materials Project"}, {"formula": "KLaS2", "space_group": "R-3m", "share_of_atoms": 0.5, "formation_energy_eV_per_atom": -2.205, "structure_is_from": "the Materials Project"}], "energy_above_that_mixture_meV_per_atom": 0}, "structure": {"cell": {"a": 7.353, "b": 4.248, "c": 7.655, "beta": 108.7}, "sites": [["K", "1a", 0, 0, 0], ["K", "1e", 0.5, 0.5, 0], ["La", "1f", 0, 0.5, 0.5], ["Ce", "1g", 0.5, 0, 0.5], ["S", "2m", 0.2396, 0, 0.7116], ["S", "2n", 0.2655, 0.5, 0.2893]], "relaxed_in": "r²SCAN+rVV10", "before_relaxation": {"source": "a calculated one from the Alexandria database", "space_group": "P2/m", "cell": {"a": 7.381, "b": 4.263, "c": 7.758, "beta": 108.48}, "sites": [["K", "1a", 0, 0, 0], ["K", "1e", 0.5, 0.5, 0], ["La", "1f", 0, 0.5, 0.5], ["Ce", "1g", 0.5, 0, 0.5], ["S", "2m", 0.2391, 0, 0.7077], ["S", "2n", 0.268, 0.5, 0.2938]]}}, "notes_on_the_results": {"notes": ["Another state ties with parallel spins, which are shown by convention.", "The lowest orders that were compared lie within 1 meV per magnetic atom of each other, so in this method the crystal would order only below about 10 K, if at all, unless other pairs of spins couple more strongly.", "Through its 6 S, La shares edges with 2 La and 4 Ce. Through its 6 S, Ce shares edges with 4 La and 2 Ce. That count leaves out K.", "The magnetic order is undecided, since the lowest states are too close to rank with confidence.", "The gap depends on the order: in r²SCAN+rVV10 and on the same k-points, another state, with opposed spins and no net moment, has a gap that is 0.07 eV wider.", "The band gap is direct, at the zone-boundary point k = (0.5, 0.5, −0.5). Both edges of the gap belong to the majority spin. The valence bands are as high at the zone-boundary point k = (0.5, 0.5, 0), to within 0.01 eV. Here k is in the reciprocal axes of the conventional cell.", "Beside the open 4f shell of trivalent Ce, the gap in r²SCAN+rVV10 usually opens at the 4f levels, and one of this size was typically a third of HSE06's in our tests."]}, "run_times": {"relaxation_and_ground_state": ["The learned potential PET-MAD, first guess at the structure, which DFT may not use (8 atoms): 12 s on 4 vCPUs (AMD EPYC).", "r²SCAN+rVV10 single point, 6 runs (8 atoms, spin-polarised): from 17 s (54 k-points, light settings) to 64 s (48 k-points) on 4 vCPUs, summing to 3.6 min.", "r²SCAN+rVV10 single point, 8 runs (spin-polarised): from 15 s (16 atoms, 30 k-points, light settings) to 48 s (8 atoms, 256 k-points) on 16 vCPUs (AMD EPYC), summing to 4.0 min.", "r²SCAN+rVV10 relaxation (8 atoms, 80 k-points, spin-polarised, 4 steps): 73 s on 16 vCPUs (AMD EPYC).", "r²SCAN+rVV10 single point (8 atoms, 54 k-points, light settings): 6 s on 4 vCPUs (AMD EPYC).", "r²SCAN+rVV10 single point, 3 runs (16 atoms, spin-polarised, light settings): from 10 s (3×3×3 k-mesh) to 12 s (24 k-points) on 16 vCPUs (AMD EPYC), summing to 32 s.", "r²SCAN+rVV10 single point with band energies, 2 runs (8 atoms, 180 k-points, spin-polarised): 28 s (bands at 181 k-points) and 43 s (bands at 45 k-points) on 16 vCPUs (AMD EPYC).", "Together these used 2.1 vCPU-hours."]}}